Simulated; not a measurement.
{"formula": "SrLa3In2", "space_group": "Pmm2", "property": "orbital make-up of the electronic states", "method": {"name": "r²SCAN, with Löwdin's projections of the states", "program": "our DFT code", "known_error": "In our tests on 61 crystals, our DFT code and VASP agreed within 0.05 eV on a centre and 1 point on a share nine times in ten, but another choice of orbitals often changes a share by 10 to 60% of itself, and typically moves a centre by 0.1 eV, or by 0.3 for an early metal's d and 0.7 for a metal's p."}, "notes": ["Our DFT code projects the states on free atoms' orbitals, made orthogonal by Löwdin's method, and our own script averages over energy, so counts and shares are approximate.", "A shell's centre is the mean energy of the middle 80% of its filled states, over all its element's atoms, and its marks are the means around their 10% and 90% points. Its count includes its share of the bonds, so a formally empty shell has one too.", "Energies are from the Fermi level, and states are counted down to −12 eV, or −17 for La 5d, In 5s and In 5p. A shell may have gaps between its marks, so its centre is a mean and needn't be a level. Weight in a distant band can pull a mark far out, and the centre too.", "Densities of states are of both spins, and are converged to about 5%, except beside narrow peaks and in dips. Those at the Fermi level are averaged over about 0.1 eV, so beside a steep edge they take in its tail.", "The rest of the states lies in shells that aren't named, such as most elements' outer s, or in no orbital, as between the atoms. Most metals' empty p shells aren't projected on, so their neighbours' counts and shares take in part of that weight.", "The empty d shell of Sr is projected on for the shares, and not for the counts.", "The d shells of Sr and La are wide enough to take in part of the neighbours' states, so their weight in the filled states and at the Fermi level can be too high.", "The f shell of La is empty in the free atom, so its count is mixed in from other states, and its weight in the filled states and at the Fermi level depends much on the projection.", "These states are calculated without spin–orbit coupling, which would split In 5p.", "The remaining notes are on the crystal's structure and ground state.", "The crystal's relaxation began in space group Pmc2_1 with 12 atoms in the primitive cell, and didn't keep that symmetry.", "r²SCAN can give a metal moments that are too large, or that the real one lacks, and can choose the wrong order."], "structure": {"cell": {"a": 5.704, "b": 7.221, "c": 9.891}, "sites": [["Sr", "2g", 0, 0.2485, 0], ["La", "1a", 0, 0, 0.3382], ["La", "1b", 0, 0.5, 0.6655], ["La", "1c", 0.5, 0, 0.8219], ["La", "1d", 0.5, 0.5, 0.1621], ["La", "2h", 0.5, 0.2724, 0.494], ["In", "1a", 0, 0, 0.665], ["In", "1b", 0, 0.5, 0.3316], ["In", "1c", 0.5, 0, 0.1634], ["In", "1d", 0.5, 0.5, 0.829]], "relaxed_in": "r²SCAN", "starting_structure": "a calculated one from the Alexandria database"}, "values": {"filled_shells": {"La 5d": {"electrons_per_atom": 2.2, "centre_eV": -1.19, "lower_mark_eV": -4.0, "upper_mark_eV": -0.3}, "La 4f": {"electrons_per_atom": 0.1, "centre_eV": -0.72, "lower_mark_eV": -2.4, "upper_mark_eV": -0.2}, "In 5s": {"electrons_per_atom": 1.3, "centre_eV": -5.09, "lower_mark_eV": -5.5, "upper_mark_eV": -4.3}, "In 5p": {"electrons_per_atom": 2.5, "centre_eV": -1.09, "lower_mark_eV": -2.1, "upper_mark_eV": -0.4}}, "states_at_the_fermi_level_per_eV_per_atom": 0.46, "mean_states_per_eV_per_atom_in_ranges_from_the_fermi_level": {"−1.5 to 0 eV": 1.04, "−0.3 to 0 eV": 0.7, "0 to 0.3 eV": 0.5, "0 to 1.5 eV": 1.12}, "shares_at_the_fermi_level_percent": {"La 5d": 60, "In 5p": 23, "La 4f": 6, "Sr 4d": 6, "In 5s": 1, "the rest": 5}, "states_at_the_fermi_level_per_eV_per_atom_of_its_element": {"Sr 4d": 0.15, "La 5d": 0.54, "La 4f": 0.057, "In 5s": 0.009, "In 5p": 0.32}}, "ground_state": {"method": "r²SCAN", "program": "our DFT code", "energy_above_hull_meV_per_atom": 4, "magnetic_order": "ferromagnetic"}, "notes_on_the_results": {"notes": ["Within 1.5 eV of the Fermi level the density of states, per eV and atom and averaged over about 0.1 eV, is highest (2.18) at the upper end of that range. Within 1.5 eV of the Fermi level it is lowest (0.42) at +0.05 eV."]}, "run_times": {"this_property": ["Our DFT code, r²SCAN single point with density of states, 2 runs (24 atoms, 72 k-points, 420-point k-mesh for the density of states, spin-polarised): 22 min each on 16 vCPUs (AMD EPYC).", "Of these, the runs added for the analysis of the shells (methods run: r²SCAN) used 5.9 vCPU-hours.", "Of these, the runs added for the analysis of the Fermi level (methods run: r²SCAN) used 5.9 vCPU-hours.", "A calculation may also rest on runs that weren't added for it."]}}